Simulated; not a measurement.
{"material": "amorphous Mg₀.₆P₀.₄O₁.₆ on monolayer WS₂", "family": "amorphous insulators on monolayer channels", "design": {"channel": "WS2", "host": "Mg", "guest": "P", "share": 0.4, "nitrogen": 0}, "what": "one cell of amorphous Mg₀.₆P₀.₄O₁.₆", "formula": "Mg27O72P18", "method": "Quenched from the melt with the learned potential PET-MAD, which also gave the vibrations, and relaxed with its cell in r²SCAN (our DFT code). The gap with vibrations is from one snapshot, so its difference from the gap at rest is noisy. A gap is at Γ. It passes over one filled level for every 20 anions, and up to as many empty ones that are spread over fewer than ten atoms. The optical permittivity is from r²SCAN in VASP.", "check_against_measurements": {"summary": "This method failed its check, against 20 barriers for holes by photoemission on MoS₂ and WS₂ of one or more layers. A change of insulator was 1.31 eV off (root mean square), where 0.5 was allowed and predicting no change gives 1.28. The values were 1.0 eV off, and the worst, one each of TiO₂ and ZnO, 2.5 eV. Three changes of channel on silica were 0.95 eV off, against 0.57. Six conduction edges by internal photoemission were from 0.4 eV too low to 1.4 eV too high. These figures are from before hydrogen was tethered to the anions in the melt. The channel's gap, which the barrier for electrons subtracts, is unchecked, as are the density, the permittivity and the bonds.", "properties": {}}, "caveats": ["By our own rule, a cell is partly crystallised if its cations' strongest Bragg peak is over half a perfect crystal's. Glassy ones have 0.15 to 0.4 of it, and some lie between.", "The hybrid's gaps of these glasses can miss those of real films by about 2 eV either way. Silica's is 9.9 eV against a measured 8.9 (Afanas'ev and Stesmans, 2000)."], "quench_ps": 13.8, "partly_crystallised": false, "density_g_cm3": 2.757, "optical_permittivity_zz": 2.432, "gap_ev": {"r2scan": 5.129, "hse06": 6.242, "dielectric_dependent_pbe0": 8.625, "dielectric_dependent_pbe0_with_vibrations": 8.287}, "cations": {"Mg": {"anions_around": 5.148, "median_bond_angstrom": 2.044}, "P": {"anions_around": 4.0, "median_bond_angstrom": 1.534}}, "largest_force_left_ev_angstrom": 0.046, "structure_from_learned_potential": {"lattice_angstrom": [[11.334, 0.0, 0.0], [0.0, 11.334, 0.0], [0.0, 0.0, 11.334]], "sites_fractional": [["O", 0.217, 0.3048, 0.2948], ["O", 0.8349, 0.0491, 0.9875], ["O", 0.9094, 0.3915, 0.6245], ["O", 0.2281, 0.0859, 0.3446], ["Mg", 0.9342, 0.8185, 0.376], ["O", 0.6216, 0.5997, 0.9805], ["O", 0.67, 0.3146, 0.6504], ["Mg", 0.2351, 0.6065, 0.8723], ["P", 0.8827, 0.1233, 0.8744], ["Mg", 0.3974, 0.1719, 0.0993], ["O", 0.2555, 0.7691, 0.8386], ["Mg", 0.3813, 0.0143, 0.3111], ["Mg", 0.8481, 0.9854, 0.6121], ["O", 0.3029, 0.9336, 0.9726], ["Mg", 0.2986, 0.8566, 0.6799], ["O", 0.0621, 0.3899, 0.7909], ["Mg", 0.4158, 0.3553, 0.9183], ["P", 0.6978, 0.4352, 0.2967], ["Mg", 0.753, 0.254, 0.518], ["Mg", 0.4519, 0.5382, 0.4199], ["O", 0.1226, 0.4172, 0.5757], ["O", 0.006, 0.6217, 0.563], ["O", 0.8879, 0.0375, 0.771], ["O", 0.4536, 0.192, 0.936], ["Mg", 0.6514, 0.0074, 0.4598], ["P", 0.004, 0.7459, 0.6218], ["O", 0.4808, 0.5137, 0.5875], ["O", 0.1353, 0.7854, 0.6016], ["O", 0.7019, 0.9477, 0.1203], ["O", 0.1011, 0.8366, 0.99], ["O", 0.2734, 0.013, 0.5825], ["Mg", 0.2478, 0.3726, 0.4462], ["O", 0.3066, 0.7824, 0.1416], ["P", 0.1787, 0.1778, 0.2573], ["P", 0.3818, 0.8709, 0.0777], ["O", 0.3813, 0.3547, 0.0993], ["P", 0.1944, 0.8711, 0.9042], ["Mg", 0.8073, 0.7117, 0.8058], ["O", 0.6666, 0.9455, 0.6289], ["O", 0.3408, 0.515, 0.9708], ["O", 0.0157, 0.9604, 0.3964], ["O", 0.82, 0.7213, 0.9732], ["O", 0.4528, 0.1385, 0.6431], ["O", 0.4558, 0.1739, 0.2721], ["O", 0.2734, 0.1504, 0.7537], ["Mg", 0.6539, 0.7825, 0.9888], ["P", 0.5264, 0.255, 0.3505], ["O", 0.2973, 0.8532, 0.375], ["O", 0.9554, 0.6053, 0.1402], ["O", 0.8826, 0.4611, 0.9065], ["O", 0.8813, 0.6435, 0.3536], ["O", 0.3914, 0.7726, 0.559], ["P", 0.415, 0.5129, 0.702], ["Mg", 0.9138, 0.5005, 0.4706], ["P", 0.3388, 0.4826, 0.105], ["O", 0.7947, 0.2247, 0.856], ["P", 0.7564, 0.0792, 0.1001], ["O", 0.492, 0.5813, 0.8], ["O", 0.5954, 0.4006, 0.8887], ["O", 0.8225, 0.1089, 0.2084], ["O", 0.0757, 0.5718, 0.9102], ["Mg", 0.9643, 0.761, 0.0519], ["Mg", 0.8071, 0.5611, 0.0457], ["O", 0.6166, 0.322, 0.2671], ["Mg", 0.2574, 0.6585, 0.2686], ["O", 0.2841, 0.2351, 0.5429], ["O", 0.7362, 0.8933, 0.3417], ["O", 0.4933, 0.9279, 0.4214], ["O", 0.7116, 0.5568, 0.7808], ["O", 0.2782, 0.5468, 0.4203], ["O", 0.404, 0.3848, 0.7426], ["O", 0.6829, 0.7475, 0.1759], ["O", 0.2946, 0.5741, 0.7041], ["O", 0.7563, 0.4652, 0.1826], ["Mg", 0.6255, 0.2013, 0.9013], ["Mg", 0.7804, 0.3818, 0.7612], ["Mg", 0.1704, 0.9556, 0.4475], ["P", 0.0372, 0.3511, 0.6572], ["O", 0.1611, 0.9555, 0.8067], ["O", 0.2172, 0.5094, 0.1574], ["Mg", 0.5088, 0.3029, 0.6075], ["P", 0.6025, 0.9293, 0.7493], ["O", 0.0153, 0.4792, 0.3146], ["Mg", 0.1869, 0.6, 0.5563], ["O", 0.4579, 0.3484, 0.4207], ["Mg", 0.094, 0.3822, 0.1863], ["O", 0.4663, 0.7125, 0.3618], ["O", 0.613, 0.0418, 0.8251], ["O", 0.613, 0.5322, 0.3369], ["Mg", 0.4279, 0.0731, 0.8195], ["P", 0.7542, 0.8546, 0.2154], ["O", 0.8859, 0.8412, 0.1939], ["Mg", 0.1078, 0.1171, 0.7829], ["O", 0.0437, 0.1904, 0.259], ["O", 0.0575, 0.3769, 0.0165], ["P", 0.3175, 0.1367, 0.6247], ["O", 0.4212, 0.5586, 0.1808], ["O", 0.4667, 0.9117, 0.7435], ["O", 0.4155, 0.9819, 0.1476], ["O", 0.8128, 0.0968, 0.4861], ["P", 0.4148, 0.8156, 0.4355], ["O", 0.0469, 0.2192, 0.6537], ["O", 0.0838, 0.6963, 0.2952], ["O", 0.7785, 0.3962, 0.3997], ["Mg", 0.5524, 0.6541, 0.2214], ["O", 0.489, 0.8162, 0.021], ["P", 0.985, 0.606, 0.2726], ["Mg", 0.9266, 0.0909, 0.3461], ["O", 0.5985, 0.1825, 0.4385], ["O", 0.9657, 0.7387, 0.7494], ["O", 0.6654, 0.8244, 0.8121], ["P", 0.6088, 0.5331, 0.8653], ["O", 0.2283, 0.1541, 0.1353], ["O", 0.9128, 0.8251, 0.5579], ["O", 0.6582, 0.1589, 0.0657], ["O", 0.004, 0.1638, 0.9072], ["P", 0.018, 0.4513, 0.9149]]}, "structure_after_r2scan": {"lattice_angstrom": [[11.366, 0.014, 0.232], [0.014, 11.332, 0.032], [0.232, 0.032, 11.066]], "sites_fractional": [["O", 0.1976, 0.3013, 0.2984], ["O", 0.8301, 0.0347, 0.9811], ["O", 0.909, 0.3811, 0.6162], ["O", 0.2109, 0.0838, 0.3512], ["Mg", 0.9245, 0.821, 0.3855], ["O", 0.6209, 0.6092, 0.9818], ["O", 0.6664, 0.2948, 0.6826], ["Mg", 0.2417, 0.598, 0.8722], ["P", 0.8885, 0.11, 0.8684], ["Mg", 0.4067, 0.1718, 0.1017], ["O", 0.2583, 0.7613, 0.8433], ["Mg", 0.3723, 0.0253, 0.3238], ["Mg", 0.8673, 0.9915, 0.5853], ["O", 0.3211, 0.9244, 0.9732], ["Mg", 0.3051, 0.857, 0.6806], ["O", 0.0487, 0.3602, 0.7878], ["Mg", 0.4243, 0.3554, 0.9209], ["P", 0.7009, 0.4423, 0.2918], ["Mg", 0.747, 0.2654, 0.5274], ["Mg", 0.4519, 0.5491, 0.4046], ["O", 0.1273, 0.4083, 0.5737], ["O", 0.0125, 0.6179, 0.5723], ["O", 0.8947, 0.0291, 0.7583], ["O", 0.4566, 0.192, 0.9311], ["Mg", 0.6415, 0.0149, 0.4667], ["P", 0.0055, 0.7448, 0.6272], ["O", 0.4903, 0.5086, 0.5748], ["O", 0.1283, 0.7996, 0.5921], ["O", 0.6941, 0.9472, 0.1261], ["O", 0.1073, 0.8494, 0.9972], ["O", 0.2708, 0.0202, 0.5835], ["Mg", 0.2609, 0.3726, 0.4375], ["O", 0.2924, 0.7847, 0.1493], ["P", 0.1701, 0.1739, 0.2566], ["P", 0.3812, 0.8671, 0.0928], ["O", 0.3832, 0.3542, 0.1063], ["P", 0.2072, 0.8693, 0.9091], ["Mg", 0.8114, 0.7197, 0.7988], ["O", 0.665, 0.9402, 0.6249], ["O", 0.3475, 0.5132, 0.9717], ["O", 0.9895, 0.9707, 0.4345], ["O", 0.8238, 0.7299, 0.9705], ["O", 0.4558, 0.1222, 0.654], ["O", 0.4669, 0.1722, 0.2751], ["O", 0.2689, 0.1662, 0.7527], ["Mg", 0.6604, 0.7915, 0.9913], ["P", 0.521, 0.2722, 0.3446], ["O", 0.2937, 0.8617, 0.3825], ["O", 0.9609, 0.6204, 0.1379], ["O", 0.8833, 0.4598, 0.9069], ["O", 0.8764, 0.6499, 0.3581], ["O", 0.3945, 0.7698, 0.5571], ["P", 0.426, 0.5119, 0.6957], ["Mg", 0.908, 0.5064, 0.4739], ["P", 0.3369, 0.4807, 0.109], ["O", 0.808, 0.217, 0.8547], ["P", 0.7481, 0.0776, 0.0932], ["O", 0.5006, 0.5832, 0.7925], ["O", 0.5998, 0.4083, 0.8961], ["O", 0.8123, 0.1132, 0.2006], ["O", 0.0844, 0.5503, 0.8899], ["Mg", 0.9615, 0.7791, 0.05], ["Mg", 0.8158, 0.5698, 0.0453], ["O", 0.6259, 0.3249, 0.2624], ["Mg", 0.2503, 0.6564, 0.2722], ["O", 0.319, 0.2391, 0.5371], ["O", 0.7316, 0.8955, 0.3518], ["O", 0.4885, 0.9364, 0.4229], ["O", 0.7201, 0.5599, 0.7791], ["O", 0.277, 0.5512, 0.4188], ["O", 0.4144, 0.3855, 0.7438], ["O", 0.6931, 0.7453, 0.1823], ["O", 0.3044, 0.5708, 0.7003], ["O", 0.7769, 0.462, 0.1803], ["Mg", 0.6293, 0.1985, 0.8726], ["Mg", 0.7848, 0.3798, 0.7727], ["Mg", 0.1555, 0.9522, 0.4616], ["P", 0.0357, 0.3368, 0.6473], ["O", 0.1898, 0.9562, 0.8069], ["O", 0.211, 0.505, 0.1565], ["Mg", 0.5114, 0.2875, 0.6203], ["P", 0.601, 0.9218, 0.7482], ["O", 0.0103, 0.4869, 0.3143], ["Mg", 0.1872, 0.5869, 0.5628], ["O", 0.4373, 0.3717, 0.3768], ["Mg", 0.0846, 0.3817, 0.1867], ["O", 0.4655, 0.7246, 0.3478], ["O", 0.6095, 0.0309, 0.8293], ["O", 0.6124, 0.541, 0.3156], ["Mg", 0.422, 0.0624, 0.8307], ["P", 0.7521, 0.8573, 0.2222], ["O", 0.8858, 0.8558, 0.199], ["Mg", 0.1105, 0.1065, 0.7691], ["O", 0.0361, 0.1797, 0.248], ["O", 0.0501, 0.3665, 0.0166], ["P", 0.3242, 0.1383, 0.6269], ["O", 0.4106, 0.562, 0.1859], ["O", 0.466, 0.9015, 0.7483], ["O", 0.4124, 0.9803, 0.1573], ["O", 0.7935, 0.1092, 0.4788], ["P", 0.4132, 0.8212, 0.4319], ["O", 0.0472, 0.2054, 0.6331], ["O", 0.0796, 0.7044, 0.3021], ["O", 0.7681, 0.4095, 0.4073], ["Mg", 0.5422, 0.6671, 0.191], ["O", 0.4937, 0.8, 0.0559], ["P", 0.983, 0.6149, 0.2736], ["Mg", 0.9122, 0.0935, 0.3405], ["O", 0.5782, 0.2217, 0.4576], ["O", 0.9795, 0.7399, 0.7617], ["O", 0.6631, 0.8174, 0.8114], ["P", 0.613, 0.5392, 0.8656], ["O", 0.2358, 0.1509, 0.1374], ["O", 0.8993, 0.8076, 0.571], ["O", 0.6527, 0.1548, 0.0511], ["O", 0.0097, 0.1397, 0.906], ["P", 0.0168, 0.4372, 0.909]]}, "run_times": ["r²SCAN and HSE06 on the channel in our DFT code, 2 runs (3 to 12 atoms): 22 to 28 s each on 16 vCPUs (AMD EPYC, Intel Xeon).", "melt, quench and vibrations of the glass with PET-MAD, 6 runs (117 atoms): 2,552 to 2,746 s each on 4 vCPUs (AMD EPYC).", "r²SCAN relaxation of the glass in our DFT code, 6 runs (117 atoms): 123 to 1,277 s each on 16 vCPUs (AMD EPYC, Intel Xeon).", "levels of the glass in our DFT code, once with HSE06 and twice with dielectric-dependent PBE0, 6 runs (117 atoms): 252 to 378 s each on 16 vCPUs (AMD EPYC, Intel Xeon).", "melt and quench of the film with PET-MAD, 16 runs (142 atoms): 2,325 to 3,486 s each on 4 vCPUs (AMD EPYC).", "relaxation of the sheet on the film with PET-MAD and D3, 16 runs (178 atoms): 477 to 823 s each on 4 vCPUs (AMD EPYC, Intel Xeon).", "r²SCAN+rVV10 relaxation of the stack in our DFT code, 16 runs (178 atoms): 69 to 253 s each on 16 vCPUs (AMD EPYC, Intel Xeon)."]}